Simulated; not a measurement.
{"formula": "KSi2P3", "space_group": "C2/c", "property": "point defect", "of": {"defect": "interstitial Si"}, "method": {"name": "r²SCAN supercell at one k-point, searched from several starting structures in PBEsol, corrected for its size, and set against HSE06's band edges", "program": "VASP 6.6.1, with our DFT code for the band edges and the permittivity, our DFT code for the search for higher spins, and pydefect 0.10.1 for the correction", "known_error": "This sort of defect wasn't checked systematically, but donors' levels deeper than 0.1 eV were 0.4 eV from measured ones on average, and anion vacancies' 0.6 eV; formation energies were 0.5 eV off for Schottky and Frenkel pairs, nearly all in halides, and a like calculation of neutral oxygen vacancies was 0.8 eV off."}, "notes": ["Charges from +4 to 0 were calculated, in a supercell of 96 atoms whose images lie 10.2 Å apart. There, at one mean-value k-point, away from Γ, VASP relaxed 20 defect structures with PBEsol, and then, with r²SCAN, the best at each charge that the defect held. A relaxation stops, often at its first step in the second functional, once it is predicted to gain under 4 meV more in the first or 8 meV in the second, and that gain is counted. One that runs out of steps may have up to 50 meV left. The size correction (after Kumagai and Oba) uses a static permittivity of 8.9 to 11.3 by axis.", "The remaining notes are on the crystal's structure and ground state.", "The gap in r²SCAN is typically 20 to 30% too narrow, by our tests."], "caution": "Some of these results are doubtful; see the notes after them.", "values": {"host_band_gap_eV": 1.68, "stable_charges": null, "transition_levels": [{"charges": "+3/+2", "above_valence_band_eV": null, "below_conduction_band_eV": null}, {"charges": "+2/+1", "above_valence_band_eV": 1.12, "below_conduction_band_eV": 0.56}, {"charges": "+1/0", "above_valence_band_eV": 1.28, "below_conduction_band_eV": 0.4}], "formation_energy_with_fermi_level_at_valence_band_top_eV": {"+3": null, "+2": 0.77, "+1": 1.89, "0": 3.17}, "formation_energy_with_fermi_level_in_mid_gap_eV": 2.46, "growth_for_these_energies": {"favours_the_defect": "most", "chemical_potentials_from_elements_at_0_K_eV": {"Si": 0.0}, "in_equilibrium_with": ["elemental Si"]}, "opposite_growth": {"chemical_potentials_from_elements_at_0_K_eV": {"Si": -0.45}, "in_equilibrium_with": ["solid K₃P₇ (structure by analogy)", "solid K₃P₁₁ from the Materials Project"], "adds_to_formation_energy_eV": 0.45}, "unpaired_electrons": {"+3": 1, "+2": 0, "+1": 1, "0": 2}, "capture_of_a_carrier": {"charge_before": 1, "captures": "hole", "zero_phonon_line_eV": 1.12, "relaxation_energy_eV": 0.35, "mean_phonon_energy_meV": 29, "huang_rhys_factor": 12.2, "classical_barrier_to_nonradiative_capture_eV": 0.42, "emission_peak_if_radiative_eV": 0.77, "emission_width_at_300_K_eV": 0.33}}, "structure": {"cell": {"a": 10.17, "b": 10.169, "c": 21.15, "beta": 96.91}, "sites": [["K", "8f", 0.0791, 0.1877, 0.0678], ["K", "8f", 0.1703, 0.4371, 0.432], ["Si", "4e", 0, 0.0605, 0.25], ["Si", "4e", 0, 0.5643, 0.25], ["Si", "8f", 0.0311, 0.1876, 0.874], ["Si", "8f", 0.2191, 0.4376, 0.6265], ["Si", "8f", 0.2481, 0.1876, 0.75], ["P", "8f", 0.0786, 0.3129, 0.5637], ["P", "8f", 0.1019, 0.4306, 0.185], ["P", "8f", 0.1155, 0.0554, 0.6838], ["P", "8f", 0.1345, 0.1942, 0.3151], ["P", "8f", 0.1487, 0.3197, 0.8162], ["P", "8f", 0.1719, 0.0624, 0.9364]], "relaxed_in": "r²SCAN", "starting_structure": "a measured one from the Crystallography Open Database"}, "ground_state": {"method": "r²SCAN", "program": "our DFT code", "energy_above_hull_meV_per_atom": 0, "magnetic_order": "none"}, "notes_on_the_results": {"notes": ["Aligned by the mean electrostatic potential, HSE06's valence-band top lies 0.31 eV below r²SCAN's, and its conduction-band bottom 0.13 eV above r²SCAN's, whose gap is 1.24 eV with the supercell's settings. Unless it is said below, a deep level stays put while those edges move, so its depth changes by that edge's shift.", "At a charge of +2, it has 4 P at 2.46 to 2.88 Å and 1 Si at 2.68 Å, and 2 K atoms have moved 0.7 Å away from it. At a charge of +1, with one unpaired electron and 40% of the atoms' spin on one Si, it has 3 P at 2.46 to 2.88 Å and 1 Si at 2.66 Å. At a charge of +3, with one unpaired electron and 35% of the atoms' spin on one Si, it has 3 P at 2.35 to 2.38 Å and 1 Si at 2.75 Å. At a charge of 0, with two unpaired electrons and 50% of the atoms' spin on one P, it has 1 P at 2.14 Å and 2 Si at 2.33 Å, and one P atom has moved 1.9 Å away from it.", "Where a closed shell's last filled and first empty orbitals lay close in energy and were at least partly localised, our DFT code relaxed it in r²SCAN both without spin and as a triplet. For the charge of +4, where they lay 0.09 eV apart, the triplet puts a hole into the valence band, and so isn't counted as a state of the defect; its total energy is 0.03 eV lower than the closed shell's. With the true, wider gap the defect might hold such a triplet, so the spin at +4 is unsure in r²SCAN. No state with opposed spins and no net moment was sought.", "At a charge of +1 the defect can capture a hole from the valence-band top, which frees 1.12 eV. The atoms then move, by 4.5 amu^½ Å in mass-weighted distance, and give 0.35 eV to phonons, so the emission peaks at 0.77 eV. By the forces that set off that motion, the phonons' mean energy is 29 meV, and so the Huang–Rhys factor is 12. That makes the band 0.23 eV wide at half its height in the cold, and 0.33 eV at 300 K. The two states' parabolas cross 0.42 eV up, which is the classical barrier to capture without light. Any error in HSE06's gap passes into these energies. Stiff modes rule the phonons' mean energy, so the Huang–Rhys factor is a lower bound. In our tests in GaN, this method's emission peaks were 0.15 to 0.9 eV too low.", "No run was made at a negative charge, since the search stops where PBEsol shows no level of the defect's own for more electrons, so such a state isn't ruled out.", "This method gives each carrier all of its band edge's move from r²SCAN to HSE06, or none of it, though a carrier may really take a part. Carriers that several atoms near the defect share are given none, which may leave the calculated state too low at a charge of +4 and +3. So the energy at a charge of +4 or +3 turns on that, and isn't settled. That leaves the list of stable charges and the level (+3/+2) unsettled.", "These numbers aren't settled, and are only for information. The charges that came out stable are +3, +2, +1 and 0. With the Fermi level at the valence-band top, the formation energy came out at 0.65 eV at a charge of +4 and 0.56 eV at +3. Counted from the valence-band top, the runs put the level (+3/+2) at 0.21 eV.", "The charge +1 is stable by only 0.08 eV, which is within this method's error, so it may not be stable at all. Each charge's spin was chosen at a k-point that splits degenerate levels, and in PBEsol unless another came close there or a triplet was run as above, so a higher one may be the true one. Only its likeliest places were calculated, so a lower one may have been missed. Only the nearest neighbours are listed, so longer bonds may be left out."]}, "run_times": {"this_property": ["Our DFT code, r²SCAN single point (48 atoms, 15 k-points): 9 s on 16 vCPUs (AMD EPYC).", "Our DFT code, HSE06 single point with band energies (48 atoms, 9 k-points, bands at 1 k-point): 3.2 min on 32 vCPUs (Intel Xeon).", "Our DFT code, r²SCAN single point with band energies (48 atoms, 18 k-points, bands at 4 k-points): 28 s on 4 vCPUs (Intel Xeon 6975P-C).", "Our DFT code, r²SCAN DFPT Γ-point phonons, permittivity and Born charges with their ground state (48 atoms, 24 k-points, further k-points of its own for the field's response): 5.1 min on 16 vCPUs (AMD EPYC).", "pydefect, finite-size charge corrections, 21 runs: 2 to 4 s each on 4 vCPUs (AMD EPYC), summing to 48 s.", "Our DFT code, r²SCAN relaxation of a supercell's atoms, to compare its spins, 2 runs (97 atoms, 1 k-point): 5.3 min (4 steps) and 18 min (spin-polarised, 6 steps) on 4 vCPUs (Intel Xeon).", "Its runs, timed or not, include those on the perfect crystal, and any on an element, but not those behind its hull of competing phases."]}}